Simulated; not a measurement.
{"formula": "TiNb4In", "space_group": "Cmmm", "property": "Bader charges", "method": {"name": "r²SCAN, with Bader's analysis of the density", "program": "our DFT code", "known_error": "In our tests on over 100 crystals, our DFT code's and VASP's mean charges of an element differed by 0.01 e in the median, and by about 0.3 e at most, in perchlorates, where our DFT code's match a calculation with all the electrons."}, "notes": ["Sites are numbered by element in the order of the structure's list, and are given only where an element's atoms differ by 0.05 e or more.", "A Bader charge is not an oxidation state: in a salt it's usually smaller, and in an alloy it also counts how the atoms share the space.", "Our own script averages the atoms' charges, and gives any maximum of the density on a bond between two like atoms of a non-metal or metalloid to those atoms.", "Electrons between the atoms, as in an electride, count as an atom's unless the density has a maximum there."], "caution": "The crystal's structure or ground state is in some doubt; see the notes after the results.", "structure": {"cell": {"a": 4.612, "b": 13.853, "c": 3.426}, "sites": [["Ti", "2a", 0, 0, 0], ["Nb", "4i", 0, 0.3239, 0], ["Nb", "4j", 0, 0.162, 0.5], ["In", "2c", 0.5, 0, 0.5]], "relaxed_in": "r²SCAN", "starting_structure": "a calculated one from the Alexandria database"}, "values": {"mean_charges_e": {"Ti": 0.92, "Nb": 0.0, "In": -0.94}, "charges_of_unlike_sites_e": {"Nb1": 0.12, "Nb2": -0.12}, "mean_basin_volumes_Å3": {"Ti": 12.5, "Nb": 18.5, "In": 22.8}}, "ground_state": {"method": "r²SCAN", "program": "our DFT code", "energy_above_hull_meV_per_atom": 1, "magnetic_order": "antiferromagnetic", "kind_of_order_is_decided_in_this_method": false}, "notes_on_the_results": {"notes": ["The remaining notes are on the crystal's structure and ground state.", "The magnetic order is undecided, since the lowest states are too close to rank with confidence. Only some starts reach its moments, and DFT often gives such a metal moments that the real one lacks, so this one's may not be real."]}, "run_times": {"this_property": ["Our DFT code, r²SCAN single point with Bader charges (12 atoms, 576 k-points, spin-polarised): 79 s on 16 vCPUs (AMD EPYC)."]}}